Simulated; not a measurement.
{"formula": "KLiPaS3", "space_group": "P2_1/m", "property": "relaxed structure and formation energy", "method": {"name": "r²SCAN+rVV10", "program": "dft", "known_error": "On compounds of Pa to Cm in our tests, with or without rVV10, it missed over 50 measured formation enthalpies by 0.07 to 0.08 eV per atom and 147 volumes by 2.2% on average. Its competing phases and elements may have used any of our builds. Put on one zero, their energies agreed within 0.13 meV per atom in nine of ten, but about one magnetic run in fifty ended in another state."}, "notes": ["A learned potential took the relaxation's first steps, and DFT finished it. No distortion of lower symmetry was looked for, except any that an order of spins or orbitals brings, so the crystal may be unstable against one.", "The values with spin–orbit coupling rest on a further run, with no atom moved and the spins started along c. All the others leave it out. With Pa to Cm we haven't tested the coupling's effect on the formation energy against measurement, and it can differ much between functionals and between programs.", "The hull is built from a list of measured and predicted phases of these elements, in the same method. Most of those were relaxed by a learned potential and then loosely by DFT, which in a few left the potential's cell as it was.", "In our tests the cohesive energies of Th to Cm missed by up to 1 eV per atom.", "A label such as S1 counts that element's sites, in the structure's order.", "The formation energy is relative to bcc K, bcc Li, tetragonal Pa and orthorhombic S₈.", "Our list of phases has no other structure of this formula, so none was compared.", "Few compounds of Pa have been made, so a missing competing phase is likelier than usual.", "A partly filled 5f shell has several states in r²SCAN, and a calculation can end in one that is up to 0.1 eV per atom above the lowest, with another gap and another ranking of the magnetic orders.", "The moments on protactinium are the spins alone, without the orbital moment, which opposes the spin and is usually as large or larger. The real moments on protactinium, and their order, may be quite different, or they may vanish.", "Protactinium has no stable isotope, so this crystal is radioactive.", "Its gap is called direct or indirect in the zone of the magnetic cell, which is twice as large as the crystal's primitive cell and folds its bands. r²SCAN puts the filled 5f levels of protactinium too high and the empty ones too low, so the real gap may be much wider than r²SCAN's.", "With spin–orbit coupling a gap in r²SCAN+rVV10 is usually too narrow, so it needn't be nearer the real one than the gap without.", "r²SCAN+rVV10 can choose the wrong magnetic order, or give one to a crystal that really has none."], "structure": {"cell": {"a": 8.669, "b": 4.116, "c": 8.929, "beta": 104.31}, "sites": [["K", "2e", 0.1995, 0.25, 0.2494], ["Li", "2e", 0.0789, 0.25, 0.5907], ["Pa", "2e", 0.6787, 0.25, 0.1608], ["S", "2e", 0.1246, 0.25, 0.8692], ["S", "2e", 0.5407, 0.25, 0.8407], ["S", "2e", 0.7997, 0.25, 0.4636]], "relaxed_in": "r²SCAN+rVV10", "before_relaxation": {"source": "a calculated one from the Alexandria database", "space_group": "P2_1/m", "cell": {"a": 8.883, "b": 4.078, "c": 9.066, "beta": 106.22}, "sites": [["K", "2e", 0.2038, 0.25, 0.2501], ["Li", "2e", 0.078, 0.25, 0.5934], ["Pa", "2e", 0.6736, 0.25, 0.1568], ["S", "2e", 0.132, 0.25, 0.8698], ["S", "2e", 0.5369, 0.25, 0.8416], ["S", "2e", 0.7997, 0.25, 0.4587]]}}, "values": {"formation_energy_eV_per_atom": -1.739, "energy_above_hull_meV_per_atom": 33, "cohesive_energy_eV_per_atom": 4.85, "band_gap_eV": 0.64, "gap_is_direct": false, "least_direct_gap_eV": 0.66, "density_g_per_cm3": 4.02, "volume_Å3_per_atom": 25.72, "magnetic_order": "antiferromagnetic", "kind_of_order_is_decided_in_this_method": true, "net_moment_μB_per_formula_unit": 0.0, "formation_energy_with_spin_orbit_eV_per_atom": -1.738, "band_gap_with_spin_orbit_eV": 0.49, "dimensions_of_bonding": 3, "is_polar": false, "nearest_neighbours_Å": {"Li–S": 2.41, "Pa–S": 2.65, "K–S": 3.29}, "neighbours": {"K": "7 S (5 at 3.29 and 2 at 3.43 Å)", "Li": "4 S (3 at 2.41 and 1 at 2.42 Å) [LiS₄ tetrahedron, angles 104 to 117°]", "Pa": "6 S at 2.65 to 2.81 Å [PaS₆ octahedron, angles 83 to 98°]", "S1": "1 Li at 2.42 Å, 2 Pa at 2.73 Å and 3 K (1 at 3.29 and 2 at 3.43 Å)", "S2": "3 Pa (2 at 2.80 and 1 at 2.81 Å) and 2 K at 3.29 Å", "S3": "3 Li at 2.41 Å, 1 Pa at 2.65 Å and 2 K at 3.29 Å"}, "shortest_distances_of_other_pairs_Å": {"Li–Li": 2.76, "Li–Pa": 3.36, "K–Li": 3.46}, "lowest_mixture_of_other_formulas": [{"formula": "KLiPa2S5", "space_group": "I4/mcm", "share_of_atoms": 0.5, "formation_energy_eV_per_atom": -1.838, "structure_is_from": "Alexandria"}, {"formula": "K2PaS3", "space_group": "C2/m", "share_of_atoms": 0.333, "formation_energy_eV_per_atom": -1.804, "structure_is_from": "Alexandria"}, {"formula": "Li2S", "space_group": "Fm-3m", "share_of_atoms": 0.167, "formation_energy_eV_per_atom": -1.511, "structure_is_from": "the Materials Project"}], "energy_above_that_mixture_meV_per_atom": 33}, "notes_on_the_results": {"notes": ["Through its 4 S, Li shares edges with 2 Li and 2 Pa, and corners with 2 Li (Li–S–Li 117°) and 1 Pa. Through its 6 S, Pa shares edges with 2 Li and 4 Pa, and a corner with 1 Li. That count leaves out K.", "Spin–orbit coupling changes the gap by at most a third, and on average narrows the direct gaps by under a third of the least one, so the bands are taken not to be inverted by it."]}, "run_times": {"relaxation_and_ground_state": ["The learned potential PET-MAD, first guess at the structure, which DFT may not use (12 atoms): 16 s on 4 vCPUs (Intel Xeon).", "r²SCAN+rVV10 single point, 6 runs (12 atoms): from 12 s (36 k-points, light settings) to 31 s (36 k-points, spin-polarised) on 4 vCPUs (Intel Xeon), summing to 2.5 min.", "r²SCAN+rVV10 single point, 9 runs (spin-polarised): from 4 s (12 atoms, 48 k-points, light settings) to 40 s (24 atoms, 72 k-points) on 16 vCPUs, summing to 2.5 min.", "r²SCAN+rVV10 relaxation, 3 runs (spin-polarised): from 25 s (12 atoms, 72 k-points, 6 steps) to 47 s (24 atoms, 36 k-points, 4 steps) on 16 vCPUs (Intel Xeon), summing to 1.9 min.", "r²SCAN+rVV10 single point, 2 runs (24 atoms, spin-polarised, light settings): 20 s (20 k-points) and 23 s (18 k-points) on 16 vCPUs (AMD EPYC).", "r²SCAN+rVV10 single point, 2 runs (24 atoms, 72 k-points, spin-polarised): 2.7 min each on 32 vCPUs (Intel Xeon).", "r²SCAN+rVV10 relaxation (24 atoms, 36 k-points, spin-polarised, 4 steps): 4.1 min on 32 vCPUs (Intel Xeon).", "r²SCAN+rVV10 single point with band energies, 3 runs (24 atoms, spin-polarised): from 10 s (3×3×3 k-mesh, bands at 12 k-points) to 76 s (72 k-points, bands at 126 k-points) on 16 vCPUs, summing to 1.9 min.", "r²SCAN+rVV10+SOC single point with band energies, 2 runs (24 atoms, 3×3×3 k-mesh): 2.0 min (bands at 12 k-points) and 2.7 min (with a search for the band edges over many further k-points) on 16 vCPUs (Intel Xeon).", "Together these used 8.4 vCPU-hours."]}}